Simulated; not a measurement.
{"formula": "MgBeSi2P4", "space_group": "I-4", "property": "elastic stiffness", "method": {"name": "r²SCAN, from the stresses under strains of about 1% with the atoms relaxed, at 0 K", "program": "dft", "known_error": "In our tests of r²SCAN on semiconductors and insulators without moments, the bulk modulus was typically 6% from the measured one (167 crystals), and the shear modulus 4%, mostly too high (57)."}, "notes": ["The constants are the independent ones, in Voigt's notation, with x along a and y in the plane of a and b.", "The first three moduli are a polycrystal's, as Hill's means of Reuss's and Voigt's bounds, and they give the sound speeds and the Debye temperature. The hydrostatic bulk modulus is a single crystal's, in the limit of zero pressure. The minimum conductivity is Cahill's estimate of what vibrations alone would carry in the same solid fully disordered, at high temperature, and isn't the crystal's.", "An elastically stable crystal can still have unstable vibrations.", "The remaining notes are on the crystal's structure and ground state.", "The gap in r²SCAN is typically 20 to 30% too narrow, by our tests."], "values": {"bulk_modulus_GPa": 88.0, "shear_modulus_GPa": 51.6, "young_modulus_GPa": 130, "poisson_ratio": 0.25, "elastically_stable": true, "elastic_constants_GPa": {"C11": 137, "C12": 59.2, "C13": 65.8, "C33": 137, "C44": 66.8, "C66": 61.8, "C16": -0.2}, "density_g_per_cm3": 2.36, "hydrostatic_bulk_modulus_GPa": 88.0, "bulk_modulus_bounds_GPa": [88.0, 88.0], "shear_modulus_bounds_GPa": [49.5, 53.7], "universal_anisotropy_index": 0.43, "bulk_over_shear_modulus": 1.71, "young_moduli_along_x_y_z_GPa": [98.0, 98.0, 92.5], "linear_compressibilities_along_x_y_z_per_TPa": [3.91, 3.91, 3.55], "longitudinal_sound_speed_km_per_s": 8.15, "transverse_sound_speed_km_per_s": 4.68, "mean_sound_speed_km_per_s": 5.19, "debye_temperature_K": 582, "minimum_lattice_thermal_conductivity_W_per_m_K": 1.4}, "structure": {"cell": {"a": 5.368, "c": 10.417}, "sites": [["Mg", "2a", 0, 0, 0], ["Be", "2c", 0, 0.5, 0.25], ["Si", "2b", 0, 0, 0.5], ["Si", "2d", 0, 0.5, 0.75], ["P", "8g", 0.2288, 0.2354, 0.3657]], "relaxed_in": "r²SCAN", "starting_structure": "a calculated one from the Open Quantum Materials Database"}, "ground_state": {"method": "r²SCAN", "program": "dft", "energy_above_hull_meV_per_atom": 54, "magnetic_order": "none"}, "run_times": {"this_property": ["r²SCAN relaxation in a fixed cell for the elastic constants, 5 runs (8 atoms, 128 k-points): from 20 s (4 steps) to 29 s (5 steps) on 4 vCPUs (Intel Xeon), summing to 2.0 min."]}}